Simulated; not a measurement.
{"formula": "Ti4AgBi", "space_group": "Cmmm", "property": "orbital make-up of the electronic states", "method": {"name": "r²SCAN, with Löwdin's projections of the states", "program": "our DFT code", "known_error": "In our tests on 61 crystals, our DFT code and VASP agreed within 0.05 eV on a centre and 1 point on a share nine times in ten, but another choice of orbitals often changes a share by 10 to 60% of itself, and typically moves a centre by 0.1 eV, or by 0.3 for an early metal's d and 0.7 for a metal's p."}, "notes": ["Our DFT code projects the states on free atoms' orbitals, made orthogonal by Löwdin's method, and our own script averages over energy, so counts and shares are approximate.", "A shell's centre is the mean energy of the middle 80% of its filled states, over all its element's atoms, and its marks are the means around their 10% and 90% points. Its count includes its share of the bonds, so a formally empty shell has one too.", "Energies are from the Fermi level, and states are counted down to −12 eV, or −17 for Ti 3d, Bi 6s and Bi 6p. A shell may have gaps between its marks, so its centre is a mean and needn't be a level. Weight in a distant band can pull a mark far out, and the centre too.", "Densities of states are of both spins, and are converged to about 5%, except beside narrow peaks and in dips. Those at the Fermi level are averaged over about 0.1 eV, so beside a steep edge they take in its tail.", "The rest of the states lies in shells that aren't named, such as most elements' outer s, or in no orbital, as between the atoms. Most metals' empty p shells aren't projected on, so their neighbours' counts and shares take in part of that weight.", "These states are calculated without spin–orbit coupling, which would split Bi 6p.", "The remaining notes are on the crystal's structure and ground state.", "r²SCAN can give a metal moments that are too large, or that the real one lacks, and can choose the wrong order."], "caution": "The crystal's structure or ground state is in some doubt; see the notes after the results.", "values": {"filled_shells": {"Ti 3d": {"electrons_per_atom": 2.9, "centre_eV": -1.35, "lower_mark_eV": -3.7, "upper_mark_eV": -0.5}, "Ag 4d": {"electrons_per_atom": 9.7, "centre_eV": -5.36, "lower_mark_eV": -5.7, "upper_mark_eV": -4.4}, "Bi 6s": {"electrons_per_atom": 1.7, "centre_eV": -12.16, "lower_mark_eV": -12.4, "upper_mark_eV": -8.3}, "Bi 6p": {"electrons_per_atom": 3.8, "centre_eV": -3.92, "lower_mark_eV": -5.9, "upper_mark_eV": -1.4}}, "states_at_the_fermi_level_per_eV_per_atom": 0.54, "mean_states_per_eV_per_atom_in_ranges_from_the_fermi_level": {"−1.5 to 0 eV": 1.07, "−0.3 to 0 eV": 0.47, "0 to 0.3 eV": 0.66, "0 to 1.5 eV": 1.15}, "shares_at_the_fermi_level_percent": {"Ti 3d": 86, "Bi 6p": 2, "Ag 4d": 1, "the rest": 10}, "states_at_the_fermi_level_per_eV_per_atom_of_its_element": {"Ti 3d": 0.7, "Ag 4d": 0.036, "Bi 6s": 0.006, "Bi 6p": 0.07}}, "structure": {"cell": {"a": 4.8, "b": 9.945, "c": 4.653}, "sites": [["Ti", "4i", 0, 0.3252, 0], ["Ti", "4j", 0, 0.1743, 0.5], ["Ag", "2a", 0, 0, 0], ["Bi", "2c", 0.5, 0, 0.5]], "relaxed_in": "r²SCAN", "starting_structure": "a calculated one from the Alexandria database"}, "ground_state": {"method": "r²SCAN", "program": "our DFT code", "energy_above_hull_meV_per_atom": 59, "magnetic_order": "antiferromagnetic"}, "notes_on_the_results": {"notes": ["Within 1.5 eV of the Fermi level the density of states, per eV and atom and averaged over about 0.1 eV, is highest (2.01) at −0.95 eV. It stays above half of that from −1.58 to −0.68 eV, which reaches beyond those 1.5 eV. Within 1.5 eV of the Fermi level it is lowest (0.44) at −0.20 eV.", "The remaining notes are on the crystal's structure and ground state.", "Against the structure on which the magnetic orders were first compared, the lowest one's relaxation strains the crystal by up to 3.1%."]}, "run_times": {"this_property": ["Our DFT code, r²SCAN single point with density of states (12 atoms, 256 k-points, 1,372-point k-mesh for the density of states, spin-polarised): 2.2 min on 16 vCPUs (AMD EPYC)."]}}